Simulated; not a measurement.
{"formula": "AgZnGa2", "space_group": "P4/mmm", "property": "Bader charges", "method": {"name": "r²SCAN, with Bader's analysis of the density", "program": "our DFT code", "known_error": "In our tests on over 100 crystals, our DFT code's and VASP's mean charges of an element differed by 0.01 e in the median, and by about 0.3 e at most, in perchlorates, where our DFT code's match a calculation with all the electrons."}, "notes": ["A Bader charge is not an oxidation state: in a salt it's usually smaller, and in an alloy it also counts how the atoms share the space.", "Our own script averages the atoms' charges, and gives any maximum of the density on a bond between two like atoms of a non-metal or metalloid to those atoms.", "Electrons between the atoms, as in an electride, count as an atom's unless the density has a maximum there."], "values": {"mean_charges_e": {"Ag": -0.24, "Zn": 0.2, "Ga": 0.02}, "mean_basin_volumes_Å3": {"Ag": 18.3, "Zn": 14.5, "Ga": 16.7}}, "structure": {"cell": {"a": 4.017, "c": 4.102}, "sites": [["Ag", "1a", 0, 0, 0], ["Zn", "1c", 0.5, 0.5, 0], ["Ga", "2e", 0, 0.5, 0.5]], "relaxed_in": "r²SCAN", "starting_structure": "a calculated one from the Alexandria database"}, "ground_state": {"method": "r²SCAN", "program": "our DFT code", "energy_above_hull_meV_per_atom": 132, "magnetic_order": "none"}, "run_times": {"this_property": ["Our DFT code, r²SCAN single point with Bader charges (4 atoms, 3,136 k-points): 23 s on 4 vCPUs (Intel Xeon)."]}}